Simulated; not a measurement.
{"material": "amorphous SiO₂/largely crystalline HfO₂ with an oxide layer of 50% Dy and 50% Ra, at 3.6×10¹⁴ cations/cm²", "family": "thinner and thicker dipole layers between amorphous silica and largely crystalline hafnia", "design": {"dopant": "Ra", "codopant": "Dy", "share": 50, "cations": 4}, "added_cations_1e14_per_cm2": {"Dy": 1.81, "Ra": 1.81}, "method": "Learned potentials made this structure. NEP89 quenched the two films, and PET-MAD relaxed them, and then, with every mass set to 25 u, melted the middle of the stack at 5000 K, held it at 3200 K for 4.5 ps, cooled it to 1400 K in 9 ps and then to 100 K, and relaxed it. r²SCAN in our DFT code at 500 eV (PAW, Γ point, dipole correction) then relaxed it for up to 12 steps, towards 0.12 eV/Å. Atoms tagged 0 stayed where the potentials put them, and those tagged 2 moved as one body. The undoped stacks' and crystalline oxides' values were calculated beforehand in our DFT code, with the same PAW files. A threshold shift is the vacuum step of a blank, which is the same stack with a layer of HfO₂, less this stack's. The learned potential is poor for open 4f shells, so it melted Y in place of Dy, and only the DFT relaxation tells the two apart. There Dy is trivalent, with its 4f electrons held in the core, so their levels are left out of the gap. The blank's layer has as many cations as this one. What HSE06 adds to the blank is taken from a blank with eight. No cell was tested for whether bonds still join the silica to the hafnia.", "check_against_measurements": "At this dose the method failed its check. With La, Al and Y, mean shifts from the blank were 0.165 V off, where predicting no shift gives 0.166, though the three came out in the measured order. From the stack with no layer, which wasn't the check's zero, they were 0.05 V off. The measured values were interpolated or scaled from other doses, and the other elements and quantities are unchecked at this one. Measured with Dy alone, in other stacks: about −0.25 V from a 1 nm cap, of which an unknown share reached the interface (Van Elshocht et al., Journal of Vacuum Science and Technology B 27, 209, 2009). No measured shift was compared for Ra.", "limits": "There is no silicon channel, gate metal or fixed charge, and the layer was put at the interface by hand. The potentials have no explicit long-range electrostatics. PET-MAD's energies favour large dipoles more than r²SCAN's do, so it probably exaggerates differences between layers. The slab's free faces can set its gap. The melt's height is fixed by an assumed volume for each oxide, which the added thickness mostly repeats.", "note": "This is one small glass. Its step scatters from glass to glass by 0.6 to 1.2 V, depending on the layer, so only the mean of many is a prediction. A state's shares are as our DFT code divides it among the atoms, and another division would give other shares.", "caution": "Some of these results are doubtful; see the notes after them.", "zero_of_the_shifts": "The blank only adds HfO₂ to HfO₂, which should shift nothing, yet its vacuum step lies 0.21 ± 0.05 V from that of the stack with no layer, for an unknown cause. So the zero of these shifts is unsure by about that much, and those from the blank were mostly more negative than the measured ones.", "threshold_shift_of_all_cells_V": {"mean": -0.518, "standard_error": 0.079, "cells": 128, "mean_from_the_stack_with_no_layer": -0.305}, "r2SCAN": {"vacuum_step_hafnia_less_silica_eV": -0.935, "slab_gap_eV": 4.095, "highest_filled_state_shares": {"O": 0.95, "Si": 0.0, "Hf": 0.05, "Dy": 0.0, "Ra": 0.0}, "lowest_empty_state_shares": {"O": 0.55, "Si": 0.05, "Hf": 0.34, "Dy": 0.05, "Ra": 0.01}, "threshold_shift_V": -0.857, "largest_force_left_eV_per_angstrom": 0.221, "dopants": {"Dy": {"effective_coordination_number": 4.51, "oxygen_bond_angstrom": 2.252, "share_of_its_oxygens_on_Si": 0.33, "share_of_its_oxygens_on_Hf": 0.67}, "Ra": {"effective_coordination_number": 7.75, "oxygen_bond_angstrom": 2.85, "share_of_its_oxygens_on_Si": 0.18, "share_of_its_oxygens_on_Hf": 0.94}}, "Si_O_Si_bridges": 43, "oxygens_on_one_Si": 10, "O_O_bonds": 0}, "structure_from_the_learned_potentials": {"cell_angstrom": [10.5, 10.5, 28.0], "elements": "O Si O O O O O O O O O O O Si Si Si O O Si Si O O O O Si Si O Si Si O Si O Si O O O O Si O Si Si O O O Si O O O O O Si O O O O O O O Si O Si O Si O O Si Si Si Si O O O O Hf O O O Hf O O O Hf O O Hf O O Hf Hf O O Hf O O O O Hf O O O O Hf Hf O Hf O Hf Hf O Hf O O O Hf O O Hf O O Hf O O O Hf Hf O Hf O O O O Hf Hf O O Hf O O O O O Hf O O Dy Dy O O O Ra O O Ra", "tags": "100110001110111100110010000011100110110001111101011010011110000111001100121121222111221122211111122121222221211212221121221121112212211221112221111111111", "positions_angstrom": [[7.505, 7.213, 14.18], [8.002, 7.991, 6.009], [7.133, 3.147, 7.38], [8.199, 6.36, 9.363], [0.971, 0.635, 13.285], [8.863, 3.274, 5.472], [6.727, 7.056, 5.622], [1.797, 2.548, 8.459], [10.342, 5.947, 11.208], [5.236, 4.448, 12.802], [1.771, 4.34, 10.43], [3.029, 1.208, 6.545], [1.134, 7.326, 13.18], [6.796, 8.597, 13.829], [7.555, 0.919, 13.753], [4.818, 4.792, 14.342], [7.755, 9.486, 5.347], [6.931, 1.698, 5.123], [5.287, 4.13, 11.218], [5.557, 8.696, 10.837], [6.109, 5.636, 7.755], [7.339, 0.576, 7.483], [10.148, 3.179, 10.268], [2.779, 5.827, 8.36], [5.842, 5.8, 6.168], [6.678, 1.872, 8.25], [9.803, 2.257, 7.928], [6.895, 0.259, 5.924], [3.205, 9.701, 9.474], [4.154, 4.958, 10.436], [0.329, 4.366, 11.134], [10.271, 7.116, 8.14], [10.006, 3.238, 6.609], [3.224, 8.936, 14.234], [5.228, 2.485, 11.151], [5.298, 10.439, 5.927], [6.54, 4.764, 10.366], [6.345, 1.31, 10.936], [10.113, 4.796, 7.055], [2.876, 5.554, 6.761], [8.895, 7.682, 8.798], [7.235, 1.902, 9.736], [7.32, 1.266, 12.222], [2.898, 0.328, 10.567], [0.909, 7.139, 11.634], [7.975, 9.824, 13.879], [8.03, 8.326, 7.593], [6.063, 7.454, 9.919], [1.516, 6.285, 6.176], [1.711, 9.202, 8.916], [0.39, 9.576, 9.808], [4.183, 9.732, 8.092], [5.954, 10.275, 10.542], [0.881, 2.665, 5.96], [4.234, 6.1, 6.037], [9.385, 8.971, 9.628], [2.241, 6.799, 10.765], [0.69, 8.776, 11.238], [2.745, 5.511, 9.938], [3.01, 3.944, 6.567], [10.464, 6.344, 6.716], [6.355, 4.455, 5.352], [4.367, 0.51, 7.13], [8.78, 1.802, 14.388], [0.218, 0.682, 9.837], [6.618, 6.015, 9.302], [2.219, 2.569, 6.879], [7.271, 3.165, 5.767], [0.328, 2.162, 9.164], [3.96, 8.643, 10.554], [9.401, 7.14, 5.71], [5.075, 1.674, 8.033], [9.279, 9.361, 18.267], [9.198, 10.052, 22.449], [2.546, 7.117, 16.874], [5.89, 9.107, 15.078], [5.698, 8.588, 21.056], [9.012, 3.815, 18.824], [2.198, 0.811, 20.869], [2.199, 3.336, 21.058], [7.449, 0.845, 22.825], [5.721, 0.246, 16.548], [1.977, 4.341, 17.483], [0.981, 2.982, 15.364], [7.447, 7.469, 21.346], [3.947, 6.096, 22.817], [3.965, 7.218, 19.211], [0.18, 2.265, 13.802], [2.199, 10.053, 22.451], [3.949, 8.904, 22.877], [9.196, 0.805, 20.866], [3.878, 3.406, 16.999], [4.073, 9.725, 16.754], [4.395, 6.329, 14.472], [0.358, 3.876, 12.674], [5.631, 2.29, 16.956], [7.469, 6.098, 15.848], [3.949, 0.846, 22.821], [2.199, 8.586, 21.058], [0.21, 2.562, 19.198], [5.699, 6.062, 20.864], [9.332, 7.246, 18.532], [3.948, 2.221, 21.35], [9.198, 3.331, 21.061], [5.698, 4.805, 22.446], [7.445, 3.655, 22.876], [3.947, 7.472, 21.348], [7.941, 0.295, 18.804], [7.447, 8.903, 22.872], [4.056, 7.97, 15.64], [6.21, 10.116, 18.375], [0.45, 3.652, 22.876], [7.447, 7.278, 19.248], [5.699, 10.054, 22.449], [9.2, 8.582, 21.058], [0.446, 6.094, 22.826], [7.514, 2.948, 15.98], [10.063, 5.389, 18.235], [9.202, 6.055, 20.865], [2.341, 6.044, 18.563], [2.193, 6.06, 20.867], [3.949, 3.655, 22.875], [0.504, 0.458, 16.749], [0.88, 2.353, 17.283], [0.448, 7.466, 21.351], [3.683, 3.863, 15.043], [5.757, 6.178, 18.662], [9.033, 7.375, 16.518], [0.449, 8.902, 22.877], [7.448, 6.096, 22.817], [7.33, 4.848, 17.836], [2.198, 4.804, 22.449], [7.447, 2.218, 21.351], [2.835, 1.856, 17.621], [8.596, 4.559, 15.292], [0.449, 2.217, 21.35], [5.698, 3.338, 21.055], [7.649, 2.243, 19.255], [9.226, 2.847, 17.114], [0.758, 7.458, 19.198], [5.701, 0.812, 20.869], [9.198, 4.803, 22.449], [0.446, 0.843, 22.821], [7.886, 0.622, 16.754], [9.426, 9.72, 16.112], [2.354, 9.725, 12.514], [6.388, 1.414, 14.738], [6.027, 8.534, 12.397], [6.134, 4.488, 15.297], [0.748, 5.708, 15.138], [5.802, 6.939, 16.825], [4.3, 4.779, 18.399], [2.312, 9.815, 18.512]]}, "structure_after_r2SCAN": {"cell_angstrom": [10.5, 10.5, 28.0], "elements": "O Si O O O O O O O O O O O Si Si Si O O Si Si O O O O Si Si O Si Si O Si O Si O O O O Si O Si Si O O O Si O O O O O Si O O O O O O O Si O Si O Si O O Si Si Si Si O O O O Hf O O O Hf O O O Hf O O Hf O O Hf Hf O O Hf O O O O Hf O O O O Hf Hf O Hf O Hf Hf O Hf O O O Hf O O Hf O O Hf O O O Hf Hf O Hf O O O O Hf Hf O O Hf O O O O O Hf O O Dy Dy O O O Ra O O Ra", "tags": "100110001110111100110010000011100110110001111101011010011110000111001100121121222111221122211111122121222221211212221121221121112212211221112221111111111", "positions_angstrom": [[7.978, 7.207, 13.813], [8.002, 7.991, 6.009], [7.133, 3.147, 7.38], [8.249, 6.336, 9.365], [0.877, 0.148, 13.667], [8.863, 3.274, 5.472], [6.727, 7.056, 5.622], [1.797, 2.548, 8.459], [10.417, 5.868, 11.401], [5.512, 4.372, 12.724], [1.793, 4.362, 10.326], [3.029, 1.208, 6.545], [1.339, 7.43, 13.183], [7.196, 8.595, 13.592], [7.792, 0.931, 13.64], [5.254, 4.73, 14.287], [7.755, 9.486, 5.347], [6.931, 1.698, 5.123], [5.334, 4.122, 11.156], [5.648, 8.703, 10.765], [6.109, 5.636, 7.755], [7.339, 0.576, 7.483], [10.165, 3.191, 10.267], [2.779, 5.827, 8.36], [5.842, 5.8, 6.168], [6.678, 1.872, 8.25], [9.803, 2.257, 7.928], [6.895, 0.259, 5.924], [3.229, 9.661, 9.53], [4.162, 5.045, 10.551], [0.432, 4.31, 11.154], [10.271, 7.116, 8.14], [10.006, 3.238, 6.609], [3.523, 8.911, 14.388], [5.169, 2.492, 11.013], [5.298, 10.439, 5.927], [6.543, 4.735, 10.253], [6.32, 1.33, 10.898], [10.113, 4.796, 7.055], [2.876, 5.554, 6.761], [8.895, 7.682, 8.798], [7.255, 1.912, 9.722], [7.234, 1.33, 12.202], [2.888, 0.197, 10.714], [0.93, 7.143, 11.67], [8.302, 9.856, 13.528], [8.03, 8.326, 7.593], [6.141, 7.486, 9.81], [1.516, 6.285, 6.176], [1.728, 9.2, 8.957], [0.405, 9.574, 9.851], [4.183, 9.732, 8.092], [5.944, 10.3, 10.469], [0.881, 2.665, 5.96], [4.234, 6.1, 6.037], [9.4, 8.975, 9.612], [2.222, 6.827, 10.744], [0.648, 8.752, 11.271], [2.778, 5.548, 9.939], [3.01, 3.944, 6.567], [10.464, 6.344, 6.716], [6.355, 4.455, 5.352], [4.367, 0.51, 7.13], [9.018, 1.938, 14.064], [0.236, 0.69, 9.863], [6.663, 6.018, 9.264], [2.219, 2.569, 6.879], [7.271, 3.165, 5.767], [0.326, 2.164, 9.166], [4.046, 8.572, 10.524], [9.401, 7.14, 5.71], [5.075, 1.674, 8.033], [10.217, 9.155, 17.949], [9.859, 9.794, 22.262], [3.136, 6.994, 16.79], [6.386, 8.985, 14.936], [6.359, 8.33, 20.869], [9.577, 3.699, 18.709], [2.859, 0.553, 20.682], [2.86, 3.078, 20.87], [8.11, 0.587, 22.638], [6.484, 0.051, 16.574], [2.555, 4.177, 17.356], [1.36, 2.832, 15.184], [8.108, 7.212, 21.159], [4.608, 5.838, 22.63], [4.652, 7.003, 19.044], [0.463, 2.069, 13.734], [2.86, 9.795, 22.264], [4.61, 8.646, 22.69], [9.857, 0.548, 20.679], [4.493, 3.179, 16.919], [4.888, 9.478, 16.927], [4.841, 6.272, 14.41], [0.707, 3.664, 12.598], [6.232, 2.099, 16.994], [8.036, 6.136, 15.492], [4.61, 0.588, 22.634], [2.86, 8.328, 20.871], [0.774, 2.366, 19.024], [6.36, 5.804, 20.677], [9.972, 7.143, 18.25], [4.609, 1.963, 21.163], [9.859, 3.073, 20.874], [6.36, 4.547, 22.259], [8.106, 3.398, 22.689], [4.608, 7.214, 21.16], [9.102, 0.351, 18.32], [8.108, 8.646, 22.685], [4.603, 7.907, 15.628], [7.383, 10.038, 18.29], [1.111, 3.395, 22.689], [8.136, 6.981, 19.03], [6.36, 9.796, 22.262], [9.861, 8.325, 20.871], [1.107, 5.836, 22.639], [7.998, 2.998, 15.945], [10.492, 5.239, 17.858], [9.863, 5.797, 20.678], [3.031, 5.859, 18.438], [2.854, 5.802, 20.68], [4.61, 3.397, 22.688], [0.992, 0.422, 16.636], [1.473, 2.268, 17.132], [1.109, 7.208, 21.164], [4.173, 3.764, 15.016], [6.413, 5.946, 18.473], [9.588, 7.306, 16.207], [1.11, 8.644, 22.69], [8.109, 5.839, 22.63], [7.809, 4.476, 17.663], [2.859, 4.546, 22.262], [8.108, 1.96, 21.164], [3.381, 1.669, 17.441], [9.129, 4.532, 15.174], [1.11, 1.96, 21.163], [6.359, 3.08, 20.868], [8.321, 2.086, 19.112], [9.721, 2.618, 17.012], [1.378, 7.131, 19.031], [6.362, 0.554, 20.682], [9.86, 4.545, 22.262], [1.107, 0.585, 22.634], [8.65, 0.309, 16.278], [10.246, 9.545, 15.598], [2.442, 9.477, 12.685], [6.742, 1.293, 14.781], [6.231, 8.516, 12.274], [6.645, 4.437, 15.115], [1.395, 5.5, 15.09], [6.449, 6.779, 16.663], [4.889, 4.586, 18.271], [2.732, 9.591, 18.354]]}, "notes_on_the_results": {"known_limit": "Where our DFT code holds a lanthanide's 4f shell in the core, it uses pslibrary's PAW files with an added f projector. That projector was set by agreement with VASP, so a repeat in VASP isn't wholly independent. "}, "run_times": ["melt and quench of 2 cells with the learned potential PET-MAD, 64 runs (153 atoms): 2,595 to 5,361 s each on 4 vCPUs (AMD EPYC, Intel Xeon).", "r²SCAN relaxation in our DFT code, 128 runs (153 atoms): 208 to 2,687 s each on 16 vCPUs (AMD EPYC, Intel Xeon).", "HSE06 single point in our DFT code, 4 runs (153 atoms): 413 to 945 s each on 16 vCPUs (AMD EPYC, Intel Xeon)."]}